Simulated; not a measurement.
{"step": "RhF6* → RhF5* + F*", "covered_by": "Al*, 16 in the cell, or 15.8 a nm²", "face": "RhAl(110)", "about": "Part of a network of reactions for the thermal atomic layer deposition of RhAl on itself. The slab was cut from the crystal at rev-vdW-DF2's lattice (a = 2.990 Å), and is 6.4 Å thick, with its lowest 50% of atoms held and Al and Rh outermost. In rev-vdW-DF2 it had the lowest surface energy of 8 endings of 5 low-index faces that aren't polar, each in its smallest cell, at chemical potentials midway between those of the film's equilibria with its two neighbouring solids. In rev-vdW-DF2's tests of this slab with Cl, CO and an adatom, a finer k-mesh than the energies' moved an energy of adsorption by up to 0.04 eV (2.3%), a wider cell (where the site was the same) by 0.009 eV (0.5%), and more held layers by 0.06 eV (3.7%), where the percentages are of those energies' mean size.", "method": "Plane-wave PAW DFT in our DFT code. rev-vdW-DF2 made the structures and vibrations, from starts that learned potentials proposed, and r²SCAN+rVV10, optB88-vdW and RPBE are single points on those structures. optB88-vdW is close kin to rev-vdW-DF2, so their agreement shows little. RPBE has no dispersion, so it binds large fragments too weakly, to the slab and to each other. A star marks what is adsorbed. Energies are electronic, with no zero-point energy unless they say so. PET-MAD ran with D3 dispersion. The slab is Al32Rh32, with its lowest 32 atoms held, in a cell of 1.01 nm² by 25 Å, with a dipole correction. Its k-mesh is 2×2 shifted for structures and 3×3 for energies, which are extrapolated from a Gaussian smearing of 0.2 eV. Each energy had a search for lower electronic states. rev-vdW-DF2's also tested for a magnet, and the other methods have spin only where it found one. In a bond or a structure the slab's atoms are marked (s) and the layer's (l), and z is from the slab's highest atom under the layer alone. Atoms count as bonded within 1.22 times the sum of their covalent radii plus 0.1 Å, and hollows of different stacking aren't told apart. Wavenumbers are with the slab held still, so by the reduced mass the stretch of a bond to one of its atoms is too low, by up to about half where that atom is much the lighter. The layer is held still too, so the stretch of a heavy atom's bond to one of its light atoms can be several times too low. The layer serves as the surface. Its atoms stay near their places in the lowest arrangement found in which all touch the slab, and none of the slab's moves by over about 1.8 Å. Each energy is taken against that layer alone. Whatever the equation names is added to the whole layer. Whether such a layer would form, or last at a process's temperature, isn't tested here. Each reactant and product is at its lowest found, in a cell of its own with the whole layer.", "the_layer_alone_in_rev-vdW-DF2": {"copies_by_their_bonds": {"Al to 1 Al and 1 Rh": 4, "Al to 1 Al and 2 Rh": 4, "Al to 2 Al and 1 Rh": 4, "Al to 2 Al": 2, "Al to 2 Al and 2 Rh": 2}, "contacts_of_bonding_length_between_copies": {"Al–Al": 48}}, "search": "The learned potential PET-MAD began 36 scans and 80 guesses with the bonds half made, and refined the lowest. DFT tried 1 of its lowest paths, and a lower one may exist. Moves between sites are taken to be faster than the step.", "known_errors": ["Against 15 barriers of small molecules on Ru, Rh, Ir and NiAl, derived from measurements (three are those of functionals that match molecular beams, one of them RPBE), the mean absolute error was 0.41 eV (46% of the mean size) in rev-vdW-DF2, 0.50 (55%) in r²SCAN+rVV10, 0.35 (39%) in optB88-vdW and 0.16 (18%) in RPBE. On average rev-vdW-DF2 put the 7 from the gas 0.56 eV (77%) too low, the 5 splittings on the surface 0.29 eV (31%) too low and the 3 recombinations 0.28 eV (22%) too high. In rev-vdW-DF2, 29 differences between them of over 0.2 eV (0.87 on average) were 58% off, and 86% had the right sign. So rev-vdW-DF2 missed our pass mark (0.2 eV and 25%, with differences under 50% off and 85% right in sign). RPBE met it. Trends between faces are barely tested. No measured case had a halogen, a precursor or a large ligand, or was on Mo or a silicide.", "In all 26 whole reactions that were checked against tabulated enthalpies (of metal halides, carbonyls and RuO₄), all four methods put the way from the gaseous precursor to the film too far uphill, by a mean 1.6 to 1.9 eV a molecule (47% to 57% of the mean size). Their spread doesn't show this error, and how it's shared among the steps is unknown.", "That check is of clean faces. Among spectators only two values were checked, water's binding among O on Ru and CO's barrier to burning among O on Rh (with 0.44 of a layer, against the measured 0.5), and the mean absolute error was 0.18 eV (20% of the mean size) in rev-vdW-DF2, 0.33 (37%) in r²SCAN+rVV10, 0.18 (21%) in optB88-vdW and 0.27 (30%) in RPBE. These are too few for a pass.", "A lower arrangement may exist. A fragment that is no step's reactant has seldom had such a start.", "Of 161 random states and tops on covered faces, a search twice as long from another seed found one lower by over 0.1 eV for 29 (18%), by 1.12 eV at most, and only a higher one for 25. It found one for 1 of the 2 that had none.", "In 14 random cases with no spin in the narrower cells, VASP's r²SCAN+rVV10 gave the saddles' heights over their two ends within 0.008 eV of this program's on average (1.0% of their mean size), and 0.04 eV at worst."], "outcome": "On the lowest proposed path DFT couldn't converge this step's saddle, so the barrier is only an estimate, which may be too high or too low. The top is no stationary point: DFT relaxed it with its reacting coordinates held where PET-MAD's path was highest, and with springs on any other bond within the adsorbate that was about to part. Its distances from the slab were held too, as a first relaxation slid away from that point or was otherwise unsound. ", "in_rev-vdW-DF2": {"apart": {"F*": "F to 1 Al"}, "at_the_top": {"bonds_to_the_slab_Å": {"Rh1–Al(l)": [3.07, 3.08, 3.1], "F3–Al(l)": [1.85, 1.9], "F4–Al(l)": [1.73], "F5–Al(l)": [1.73], "F6–Al(l)": [1.83, 2.05]}, "own_bonds_Å": {"Rh1–F2": 1.87, "Rh1–F4": 2.28, "Rh1–F5": 2.28, "Rh1–F6": 2.27, "Rh1–F7": 1.92}, "bader_charge_e": "not given, as its basins were doubtful", "work_function_eV": {"the_layer_alone": 4.21, "with_it": 6.24}, "moment_of_the_cell_μB": 1.23, "structure_Å": "Rh1 0.00 0.00 4.79; F2 0.77 1.23 5.97; F3 0.71 2.09 3.37; F4 1.92 -1.22 4.95; F5 -1.83 1.35 4.90; F6 -0.82 -1.57 3.37; F7 -0.76 -1.26 6.03; Al(l) -1.20 -0.46 1.97; Al(l) 1.19 0.79 2.06; Al(l) 2.27 -1.39 3.27; Al(l) 0.20 3.51 2.29; Al(l) -2.20 1.73 3.25; Al(l) -0.08 -3.14 2.30"}}, "notes": ["RhF6* has no energy on this layer, as no state was found in which both stay whole.", "On the clean face's lowest proposed path DFT found no saddle, as it only falls towards the products, so there is no top to compare."], "doubts": ["Some of these results are doubtful; see the notes after them."], "notes_on_the_results": {"doubts": ["F* moves distant atoms of the slab or the layer by up to 0.74 Å, so its energy may include a change of the face itself.", "The top moves an atom of the slab or the layer by 1.06 Å, so it doesn't simply lie on the face as that was cut."]}, "run_times": ["a search for a fragment's layers with the learned potential PET-MAD (84 atoms): 952 s on 16 vCPUs (AMD EPYC).", "anneals by molecular dynamics, and relaxations with a learned potential, and not DFT (80 atoms): 127 s on one shared H100.", "relaxations with a learned potential, and not DFT (80 atoms): 1 s on one shared H100.", "rev-vdW-DF2 relaxation of a slab in our DFT code, 3 runs (80 atoms): 39 to 72 s each on 16 vCPUs (AMD EPYC).", "rev-vdW-DF2 single point on a slab in our DFT code, with a search for lower electronic states, 4 runs (80 to 87 atoms): 18 to 411 s each on 16 vCPUs (AMD EPYC, Intel Xeon).", "a search for a fragment's poses with the learned potential PET-MAD (87 atoms): 1,590 s on 16 vCPUs (AMD EPYC).", "a search for a step's saddles with the learned potential PET-MAD (87 atoms): 2,459 s on 16 vCPUs (AMD EPYC).", "rev-vdW-DF2 search for a saddle and its ends in our DFT code, with the learned potential PET-MAD choosing the steps (87 atoms): 2,122 s on 16 vCPUs (AMD EPYC).", "r²SCAN+rVV10 single point on a slab in our DFT code, with a search for lower electronic states, 2 runs (80 to 87 atoms): 91 to 296 s each on 16 vCPUs (AMD EPYC).", "optB88-vdW single point on a slab in our DFT code, with a search for lower electronic states, 2 runs (80 to 87 atoms): 45 to 214 s each on 16 vCPUs (AMD EPYC, Intel Xeon).", "RPBE single point on a slab in our DFT code, with a search for lower electronic states, 2 runs (80 to 87 atoms): 141 to 184 s each on 16 vCPUs (AMD EPYC, Intel Xeon).", "rev-vdW-DF2 relaxation of a held top in our DFT code, with the learned potential PET-MAD choosing the steps (87 atoms): 200 s on 16 vCPUs (AMD EPYC).", "rev-vdW-DF2 force constants of an adsorbate by finite differences in our DFT code, 2 runs (87 atoms): 393 to 657 s each on 16 vCPUs (AMD EPYC, Intel Xeon)."]}